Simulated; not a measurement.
{"formula": "V3Ir2Pt", "space_group": "P4/mmm", "property": "Mössbauer parameters", "of": {"nucleus": "193Ir"}, "method": {"name": "r²SCAN", "program": "dft", "known_error": "These runs use the DFT code's usual PAW data, as the ground state did."}, "notes": ["The hyperfine field rests on the calculated magnetic order, leaves out its orbital and dipolar parts, which can be as large, and isn't given as a value. It has hardly been tested at this nucleus, and may be several times off.", "Spin–orbit coupling is left out, which can move the gradients at and beside Ir and Pt. In our tests it moved some heavy elements' by next to nothing, and Bi's in Bi₂Se₃ by over half.", "The gradients are those of the magnetic state, whose order, uneven filling of the orbitals or slight distortion can give a site a gradient or an asymmetry that the structure's symmetry forbids."], "caution": "The crystal's structure or ground state is in some doubt; see the notes after the results.", "values": {"sites": {"Ir": {"isomer_shift_mm_per_s": 1.4, "quadrupole_splitting_mm_per_s": 1.9, "Vzz_1e21_V_per_m2": 12.3, "asymmetry": 0, "Vzz_axis": "along c", "contact_hyperfine_field_T": null}}}, "structure": {"cell": {"a": 2.727, "c": 11.166}, "sites": [["V", "1a", 0, 0, 0], ["V", "2g", 0, 0, 0.3263], ["Ir", "2h", 0.5, 0.5, 0.1637], ["Pt", "1d", 0.5, 0.5, 0.5]], "relaxed_in": "r²SCAN", "starting_structure": "a calculated one from the Alexandria database"}, "ground_state": {"method": "r²SCAN", "program": "dft", "energy_above_hull_meV_per_atom": 46, "magnetic_order": "antiferromagnetic"}, "notes_on_the_results": {"notes": ["The parameters are for atoms at rest. Velocities are for the γ ray of 73 keV. The splitting has the sign of eQVzz, for the ground level's tabulated quadrupole moment Q of +751 mb (Stone, IAEA, INDC(NDS)-0833, 2021).", "At Ir the calculation gives a contact hyperfine field of zero.", "By Löwdin's projections in the DFT code, Ir's d orbitals hold 7.93 electrons, and dxy + dx²−y² − (dxz + dyz)/2 − dz² is 0.00, with z along the axis of Vzz. These counts move charge from anions to cations, so they compare only between sites with like neighbours, and to about 0.03 electron. A positive imbalance makes Vzz more positive, but uneven p orbitals, which aren't counted, often outweigh it.", "The isomer shift is against Ir metal, from the density at the nucleus by a straight line that is fitted to the measured shifts of 7 sites. So few sites make the known error itself unsure, and five of them are complex ions, which we calculated in salts of our own choice.", "The remaining notes are on the crystal's structure and ground state.", "DFT often gives a metal weak moments that the real one lacks, so this one's may not be real."]}, "run_times": {"this_property": ["r²SCAN single point with electric field gradients (12 atoms, 1,152 k-points, spin-polarised): 9.5 min on 4 vCPUs (Intel Xeon).", "r²SCAN single point with electric field gradients on a coarser k-mesh as a check (12 atoms, 675 k-points, spin-polarised): 2.2 min on 4 vCPUs (Intel Xeon).", "r²SCAN single point, 2 runs (12 atoms, 675 k-points, spin-polarised): 30 to 33 s each on 16 vCPUs (AMD EPYC).", "Together these used 63 vCPU-minutes."]}}